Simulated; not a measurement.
{"formula": "C24H22N4O8S2", "space_group": "P-1", "property": "refractive index and optical absorption", "method": {"name": "r²SCAN+rVV10 by independent particles, moved to HSE06's gap, without excitons, local fields, phonons or spin–orbit coupling", "program": "dft", "known_error": "In our tests on three crystals of molecules or rare-gas atoms the refractive index was 6 to 9% too high, partly because their relaxed cells are denser than the measured ones."}, "notes": ["Local fields, which are strong in a molecule or a molecular ion, would lower the index most along its bonds, and can halve the birefringence, though they hardly changed a carbonate's.", "The onsets rest on HSE06's gap, which is too narrow in such crystals, and leave out excitons, which lower a real edge and so take back much of that error, or reverse it. In our two tests, that gap lay 0.3 and 0.4 eV above the measured edge of absorption.", "The remaining notes are on the crystal's structure and ground state.", "In a crystal of molecules, the gap in r²SCAN+rVV10 was typically 35 to 45% narrower than by G₀W₀ in our tests."], "caution": "Some of these results are doubtful; see the notes after them.", "structure": {"cell": {"a": 8.108, "b": 8.088, "c": 9.656, "alpha": 96.09, "beta": 102.8, "gamma": 109.2}, "sites": [["C", "2i", 0.0165, 0.0656, 0.3207], ["C", "2i", 0.0491, 0.9688, 0.5592], ["C", "2i", 0.0816, 0.8847, 0.7919], ["C", "2i", 0.0841, 0.3893, 0.8221], ["C", "2i", 0.1038, 0.4437, 0.6925], ["C", "2i", 0.2102, 0.942, 0.5544], ["C", "2i", 0.2125, 0.3332, 0.9045], ["C", "2i", 0.2537, 0.4474, 0.6422], ["C", "2i", 0.3023, 0.891, 0.6693], ["C", "2i", 0.3603, 0.3348, 0.8543], ["C", "2i", 0.3798, 0.3928, 0.7265], ["C", "2i", 0.4885, 0.7229, 0.0804], ["H", "2i", -0.0331, 0.39, 0.8583], ["H", "2i", 0.0003, 0.4852, 0.6307], ["H", "2i", 0.042, 0.8643, 0.8903], ["H", "2i", 0.1407, 0.0523, 0.3077], ["H", "2i", 0.1989, 0.2908, 1.0055], ["H", "2i", 0.2679, 0.9616, 0.4642], ["H", "2i", 0.2786, 0.8906, 0.1401], ["H", "2i", 0.2704, 0.4905, 0.542], ["H", "2i", 0.3161, 0.8311, 0.8713], ["H", "2i", 0.3326, 0.077, 0.0968], ["H", "2i", 0.4278, 0.8695, 0.6723], ["O", "2i", 0.2388, 0.9914, 0.128], ["O", "2i", 0.2802, 0.4426, 0.2806], ["O", "2i", 0.4429, 0.7423, 0.4283], ["O", "2i", 0.4821, 0.7857, 0.9671], ["N", "2i", 0.2379, 0.8666, 0.7852], ["N", "2i", 0.3653, 0.7058, 0.1554], ["S", "2i", 0.4133, 0.6193, 0.2969]], "relaxed_in": "r²SCAN+rVV10", "starting_structure": "a measured one from the Crystallography Open Database"}, "values": {"refractive_index_at_long_wavelengths": 1.8, "electronic_permittivity": 3.25, "refractive_index_at_589_nm": 1.86, "refractive_index_at_589_nm_by_polarisation": {"at 38° from b": 1.56, "at 16° from a": 1.97, "at 34° from c": 2.01}, "birefringence_at_long_wavelengths": 0.399, "birefringence_at_589_nm": 0.452, "abbe_number": 19, "onset_of_direct_absorption_at_1_per_μm_eV": 3.48, "onset_above_band_gap_eV": 0.01, "onset_of_direct_absorption_at_10_per_μm_eV": 3.98, "direct_absorption_at_589_nm_per_μm": 0, "efficiency_of_an_ideal_solar_cell_0.5_μm_thick_by_direct_absorption_percent": 0.7}, "ground_state": {"method": "r²SCAN+rVV10", "program": "dft", "energy_above_hull_meV_per_atom": 230, "magnetic_order": "none"}, "notes_on_the_results": {"notes": ["Every transition is moved up by 0.88 eV, which makes the least direct gap 3.48 eV, as in HSE06. That is also its band gap, to within 0.02 eV.", "The transition across r²SCAN+rVV10's least direct gap, at Γ, is forbidden or nearly so: its Kane energy 2|p|²/m is under 0.01 eV. The first transition at that point whose mean Kane energy is 1 eV or more lies 1.54 eV higher.", "Some polarisation reaches 1 per μm at 3.48 eV, but from 3.66 to 3.91 eV none does, and only at 3.96 eV do they all. The first polarisation lies at 29° from b and the last at 43° from b, 56° apart. In between, the strongest absorption falls back to 0.00 per μm, at 3.79 eV.", "Up to 10 eV, the mean ε₂, smoothed by 0.1 eV, has 5 peaks, of which the lowest in energy and the most prominent are 0.79 at 4.1 eV, 4.7 at 5.1 eV, 3.0 at 6.3 eV and 1.6 at 7.6 eV.", "A weaker band lies below the main absorption, and the onset at 1 per μm may be either's.", "The remaining notes are on the crystal's structure and ground state.", "Its volume ends 7% smaller than in the measured structure from which it began. The calculation leaves out thermal and zero-point expansion."]}, "run_times": {"this_property": ["HSE06 single point with band energies (60 atoms, 18 k-points, bands at 6 k-points): 39 s on 32 vCPUs (Intel Xeon).", "r²SCAN+rVV10 single point with independent-particle optics (60 atoms, 36 k-points, 240 bands, k·p interpolation between the k-points): 83 s on 16 vCPUs (Intel Xeon).", "r²SCAN+rVV10 single point with independent-particle optics (60 atoms, 36 k-points, 1 k-point for the optics, 83 empty bands): 57 s on 16 vCPUs (Intel Xeon).", "Together these used 58 vCPU-minutes."]}}